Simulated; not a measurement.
{"formula": "NiPd2Zn3", "space_group": "P-3m1", "property": "orbital make-up of the electronic states", "method": {"name": "r²SCAN, with Löwdin's projections of the states", "program": "our DFT code", "known_error": "In our tests on 61 crystals, our DFT code and VASP agreed within 0.05 eV on a centre and 1 point on a share nine times in ten, but another choice of orbitals often changes a share by 10 to 60% of itself, and typically moves a centre by 0.1 eV, or by 0.3 for an early metal's d and 0.7 for a metal's p."}, "notes": ["Our DFT code projects the states on free atoms' orbitals, made orthogonal by Löwdin's method, and our own script averages over energy, so counts and shares are approximate.", "A shell's centre is the mean energy of the middle 80% of its filled states, over all its element's atoms, and its marks are the means around their 10% and 90% points. Its count includes its share of the bonds, so a formally empty shell has one too.", "In our tests against measurement (in arXiv:1505.05245 and arXiv:2007.11150), r²SCAN put the d states of Zn and Cd 1.6 to 3.2 eV too high.", "Energies are from the Fermi level, and states are counted down to −12 eV, or −17 for Zn 3d. A shell may have gaps between its marks, so its centre is a mean and needn't be a level. Weight in a distant band can pull a mark far out, and the centre too.", "Densities of states are of both spins, and are converged to about 5%, except beside narrow peaks and in dips. Those at the Fermi level are averaged over about 0.1 eV, so beside a steep edge they take in its tail."], "caution": "Some of these results are doubtful; see the notes after them.", "values": {"filled_shells": {"Ni 3d": {"electrons_per_atom": 9.1, "centre_eV": -1.61, "lower_mark_eV": -3.1, "upper_mark_eV": -1.0}, "Pd 4d": {"electrons_per_atom": 9.6, "centre_eV": -3.54, "lower_mark_eV": -5.9, "upper_mark_eV": -2.0}, "Zn 3d": {"electrons_per_atom": 10.0, "centre_eV": -7.49, "lower_mark_eV": -7.9, "upper_mark_eV": -6.6}}, "states_at_the_fermi_level_per_eV_per_atom": 0.49, "mean_states_per_eV_per_atom_in_ranges_from_the_fermi_level": {"−1.5 to 0 eV": 0.78, "−0.3 to 0 eV": 0.46, "0 to 0.3 eV": 0.41, "0 to 1.5 eV": 0.32}, "shares_at_the_fermi_level_percent": {"Ni 3d": 30, "Pd 4d": 20, "Zn 3d": 1, "the rest": 49}, "states_at_the_fermi_level_per_eV_per_atom_of_its_element": {"Ni 3d": 0.89, "Pd 4d": 0.29, "Zn 3d": 0.008}}, "structure": {"cell": {"a": 4.21, "c": 10.332}, "sites": [["Ni", "2d", "1/3", "2/3", 0.1646], ["Pd", "1a", 0, 0, 0], ["Pd", "1b", 0, 0, 0.5], ["Pd", "2d", "1/3", "2/3", 0.6703], ["Zn", "2c", 0, 0, 0.2442], ["Zn", "2d", "1/3", "2/3", 0.4105], ["Zn", "2d", "1/3", "2/3", 0.918]], "relaxed_in": "r²SCAN", "starting_structure": "a calculated one from the Alexandria database"}, "ground_state": {"method": "r²SCAN", "program": "our DFT code", "energy_above_hull_meV_per_atom": 44, "magnetic_order": "none"}, "notes_on_the_results": {"notes": ["Within 1.5 eV of the Fermi level the density of states, per eV and atom and averaged over about 0.1 eV, is highest (2.82) at −1.40 eV. It stays above half of that from −1.58 to −1.23 eV, which reaches beyond those 1.5 eV. Within 1.5 eV of the Fermi level it is lowest (0.18) at −0.45 eV.", "The rest of the states lies in shells that aren't named, such as most elements' outer s, or in no orbital, as between the atoms. At the Fermi level it is so large that the named shells are a poor description. Most metals' empty p shells aren't projected on, so their neighbours' counts and shares take in part of that weight.", "The remaining notes are on the crystal's structure and ground state.", "Another structure of this formula, one from Alexandria in space group P4/mmm, lies 28 meV per atom below the crystal."]}, "run_times": {"this_property": ["Our DFT code, r²SCAN single point with density of states (12 atoms, 400 k-points, 2,268-point k-mesh for the density of states): 42 s on 16 vCPUs (Intel Xeon)."]}}